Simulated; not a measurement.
{"material": "amorphous Al₀.₈La₀.₂O₀.₉₁N₀.₃₉ on InP", "family": "amorphous insulators on silicon, germanium and other cubic channels", "design": {"channel": "InP", "host": "Al", "guest": "La", "share": 0.2, "nitrogen": 0.3}, "what": "one cell of amorphous Al₀.₈La₀.₂O₀.₉₁N₀.₃₉", "formula": "Al40La10N20O45", "method": "Quenched from the melt with the learned potential PET-MAD, which also gave the vibrations, and relaxed with its cell in r²SCAN (our DFT code). The gap with vibrations is from one snapshot, so its difference from the gap at rest is noisy. A gap is at Γ. It passes over one filled level for every 20 anions, and up to as many empty ones that are spread over fewer than ten atoms. Our DFT code is version 0.2.0, and VASP is version 6.6.1, in our patched build r10. PET-MAD gives forces in two ways, as the gradient of its energy and by a quicker direct prediction, which needn't agree with it. This cell was quenched with the gradient, and the glasses in the method's own check against measurements with the direct forces. The optical permittivity is from r²SCAN in VASP.", "check_against_measurements": {"summary": "This method failed its check, against internal photoemission from one group on 12 channels and photoemission from seven groups on silicon. Between channels, a change in the insulator's conduction edge over the channel's valence edge was 0.68 eV off (root mean square), where 0.5 was allowed and predicting no change gives 0.70. A change of insulator was 0.69 eV off for electrons, against 0.64, and 0.87 for holes, against 0.92. Without silica, both were about twice as far off as predicting no change. Against internal photoemission, the conduction edges of insulators other than silica lay 0.5 eV too low on silicon, on average, and 0.5 eV too high on germanium. Barriers for holes were 0.7 eV too high on average, and Al₂O₃'s and HfO₂'s on silicon 0.9 to 2.3 eV too high. Nine of the alloy channels weren't compared, SiGe among them. The channel's gap, which the barrier for electrons subtracts, is unchecked, as are the density, the permittivity and the bonds.", "properties": {}}, "caveats": ["By our own rule, a cell is partly crystallised if its cations' strongest Bragg peak is over half a perfect crystal's. Glassy ones have 0.15 to 0.4 of it, and some lie between.", "The hybrid's gaps of these glasses can miss those of real films by about 2 eV either way. Silica's is 9.9 eV against a measured 8.9 (Afanas'ev and Stesmans, 2000)."], "quench_ps": 13.8, "partly_crystallised": false, "density_g_cm3": 3.838, "optical_permittivity_zz": 3.528, "gap_ev": {"r2scan": 3.172, "hse06": 4.062, "dielectric_dependent_pbe0": 5.075, "dielectric_dependent_pbe0_with_vibrations": 5.008}, "cations": {"Al": {"anions_around": 4.175, "median_bond_angstrom": 1.824}, "La": {"anions_around": 6.7, "median_bond_angstrom": 2.552}}, "largest_force_left_ev_angstrom": 0.03, "structure_from_learned_potential": {"lattice_angstrom": [[11.437, 0.0, 0.0], [0.0, 11.437, 0.0], [0.0, 0.0, 11.437]], "sites_fractional": [["Al", 0.9416, 0.3222, 0.1022], ["Al", 0.441, 0.7531, 0.5411], ["Al", 0.6419, 0.3141, 0.7773], ["Al", 0.8761, 0.2391, 0.4194], ["Al", 0.3894, 0.5638, 0.641], ["O", 0.8965, 0.0125, 0.6825], ["O", 0.8375, 0.1068, 0.3452], ["N", 0.8721, 0.0468, 0.9432], ["Al", 0.2121, 0.6917, 0.0043], ["La", 0.3924, 0.8679, 0.2516], ["O", 0.6054, 0.1963, 0.255], ["N", 0.4752, 0.3506, 0.0454], ["Al", 0.3388, 0.4351, 0.0941], ["O", 0.878, 0.3319, 0.9601], ["O", 0.274, 0.2526, 0.8813], ["O", 0.2256, 0.3384, 0.1119], ["O", 0.3007, 0.6778, 0.5695], ["O", 0.5602, 0.9816, 0.3407], ["O", 0.0932, 0.007, 0.8787], ["Al", 0.8269, 0.7388, 0.8843], ["O", 0.0633, 0.2091, 0.0507], ["Al", 0.846, 0.9362, 0.0614], ["Al", 0.1196, 0.836, 0.145], ["Al", 0.5586, 0.1967, 0.6199], ["La", 0.0695, 0.0824, 0.5606], ["La", 0.6226, 0.0248, 0.8666], ["Al", 0.9637, 0.6049, 0.475], ["N", 0.6474, 0.5104, 0.2438], ["O", 0.3322, 0.0294, 0.3783], ["Al", 0.9511, 0.964, 0.8214], ["O", 0.0893, 0.6842, 0.4376], ["Al", 0.6213, 0.9448, 0.5861], ["Al", 0.9394, 0.6039, 0.0933], ["O", 0.6857, 0.8513, 0.6971], ["O", 0.6641, 0.4468, 0.8362], ["N", 0.9284, 0.4617, 0.1703], ["N", 0.4965, 0.8412, 0.8721], ["Al", 0.5454, 0.4942, 0.1258], ["N", 0.2585, 0.8381, 0.0546], ["Al", 0.4806, 0.1137, 0.3412], ["O", 0.6316, 0.5495, 0.4694], ["Al", 0.1014, 0.3588, 0.4568], ["N", 0.0051, 0.9537, 0.1278], ["Al", 0.8053, 0.4702, 0.2743], ["Al", 0.8443, 0.7286, 0.3131], ["N", 0.8652, 0.5881, 0.9467], ["O", 0.6603, 0.155, 0.0365], ["O", 0.6918, 0.6738, 0.8225], ["N", 0.6907, 0.7647, 0.3172], ["Al", 0.936, 0.9885, 0.2828], ["Al", 0.0878, 0.8429, 0.4054], ["O", 0.6415, 0.3353, 0.6186], ["O", 0.5475, 0.8085, 0.1301], ["O", 0.8839, 0.7018, 0.5754], ["O", 0.3122, 0.4891, 0.7495], ["O", 0.8495, 0.204, 0.134], ["Al", 0.6024, 0.6368, 0.3469], ["La", 0.2036, 0.1872, 0.2633], ["O", 0.3909, 0.4582, 0.5278], ["O", 0.5877, 0.6034, 0.0164], ["N", 0.9245, 0.8119, 0.7822], ["O", 0.1169, 0.2872, 0.6021], ["O", 0.2686, 0.0856, 0.6266], ["N", 0.5166, 0.6575, 0.6519], ["N", 0.0947, 0.4278, 0.8944], ["La", 0.313, 0.956, 0.9013], ["La", 0.0972, 0.7151, 0.6669], ["O", 0.7834, 0.3485, 0.368], ["Al", 0.2166, 0.5229, 0.8619], ["Al", 0.1618, 0.3064, 0.9721], ["Al", 0.5194, 0.1974, 0.1099], ["N", 0.8901, 0.2305, 0.5787], ["O", 0.2879, 0.552, 0.002], ["O", 0.7508, 0.9126, 0.501], ["La", 0.5727, 0.3714, 0.4066], ["O", 0.4454, 0.1069, 0.9804], ["O", 0.0961, 0.8789, 0.5584], ["Al", 0.5745, 0.7636, 0.987], ["Al", 0.5721, 0.7602, 0.7553], ["Al", 0.9376, 0.4525, 0.8798], ["Al", 0.8012, 0.1411, 0.6724], ["O", 0.0695, 0.0154, 0.3641], ["N", 0.6557, 0.0807, 0.654], ["O", 0.1832, 0.6772, 0.8522], ["La", 0.7183, 0.5464, 0.6404], ["O", 0.0783, 0.6883, 0.0907], ["N", 0.4659, 0.1806, 0.4926], ["N", 0.4666, 0.9069, 0.569], ["O", 0.8928, 0.4419, 0.734], ["O", 0.2285, 0.3642, 0.3741], ["O", 0.8612, 0.5878, 0.3657], ["N", 0.0246, 0.4749, 0.5303], ["Al", 0.7049, 0.5563, 0.9268], ["Al", 0.7415, 0.1281, 0.2136], ["Al", 0.0238, 0.0643, 0.0085], ["Al", 0.4247, 0.2504, 0.914], ["N", 0.4995, 0.2382, 0.7731], ["O", 0.1872, 0.8222, 0.2854], ["O", 0.4021, 0.1511, 0.2082], ["O", 0.4561, 0.702, 0.3866], ["N", 0.7679, 0.9608, 0.2037], ["N", 0.7387, 0.8289, 0.9929], ["O", 0.8519, 0.716, 0.1608], ["Al", 0.6985, 0.9197, 0.3546], ["Al", 0.8006, 0.1961, 0.9704], ["O", 0.9378, 0.8431, 0.3506], ["O", 0.0256, 0.2538, 0.3743], ["Al", 0.9707, 0.3609, 0.6318], ["Al", 0.3764, 0.0353, 0.5289], ["Al", 0.8353, 0.8457, 0.6367], ["Al", 0.7037, 0.8049, 0.1586], ["La", 0.2762, 0.5679, 0.385], ["La", 0.3117, 0.2928, 0.6572], ["O", 0.4062, 0.5153, 0.2069], ["O", 0.7537, 0.2098, 0.8146]]}, "structure_after_r2scan": {"lattice_angstrom": [[11.378, 0.215, 0.185], [0.215, 11.348, -0.066], [0.185, -0.066, 11.629]], "sites_fractional": [["Al", 0.9361, 0.3195, 0.0963], ["Al", 0.4414, 0.7532, 0.545], ["Al", 0.6411, 0.3156, 0.7783], ["Al", 0.882, 0.2382, 0.4203], ["Al", 0.3901, 0.5632, 0.6403], ["O", 0.8996, 0.0091, 0.6831], ["O", 0.8422, 0.1105, 0.3426], ["N", 0.8727, 0.0448, 0.944], ["Al", 0.2118, 0.6955, 0.9985], ["La", 0.3931, 0.8702, 0.2583], ["O", 0.6031, 0.2002, 0.2577], ["N", 0.4762, 0.3522, 0.048], ["Al", 0.3367, 0.4401, 0.0912], ["O", 0.8755, 0.3291, 0.9573], ["O", 0.2769, 0.2493, 0.8849], ["O", 0.2245, 0.3427, 0.1088], ["O", 0.3012, 0.6805, 0.5726], ["O", 0.5552, 0.9836, 0.3412], ["O", 0.0937, 0.0025, 0.876], ["Al", 0.8259, 0.7383, 0.8851], ["O", 0.0643, 0.2075, 0.0481], ["Al", 0.845, 0.9381, 0.0629], ["Al", 0.1197, 0.8341, 0.1465], ["Al", 0.5603, 0.1975, 0.6246], ["La", 0.0768, 0.078, 0.5547], ["La", 0.6253, 0.0248, 0.8685], ["Al", 0.9618, 0.6054, 0.4705], ["N", 0.6439, 0.5081, 0.2476], ["O", 0.3285, 0.0398, 0.3867], ["Al", 0.9529, 0.961, 0.8204], ["O", 0.0919, 0.6775, 0.4355], ["Al", 0.6228, 0.9436, 0.5875], ["Al", 0.9402, 0.6016, 0.0871], ["O", 0.6851, 0.8455, 0.6927], ["O", 0.6617, 0.4494, 0.8352], ["N", 0.9272, 0.4604, 0.1642], ["N", 0.4983, 0.8461, 0.875], ["Al", 0.5435, 0.4974, 0.1303], ["N", 0.2563, 0.8403, 0.0518], ["Al", 0.4769, 0.1192, 0.3446], ["O", 0.6409, 0.5539, 0.4719], ["Al", 0.1044, 0.3592, 0.4573], ["N", 0.0041, 0.9552, 0.1271], ["Al", 0.8064, 0.4697, 0.2737], ["Al", 0.8438, 0.7267, 0.3044], ["N", 0.864, 0.5866, 0.945], ["O", 0.6578, 0.1577, 0.0336], ["O", 0.6896, 0.6766, 0.8276], ["N", 0.6882, 0.7657, 0.314], ["Al", 0.9358, 0.9847, 0.2816], ["Al", 0.0854, 0.8378, 0.4026], ["O", 0.6428, 0.3349, 0.6215], ["O", 0.5455, 0.8155, 0.1301], ["O", 0.8836, 0.7017, 0.5748], ["O", 0.3064, 0.4904, 0.744], ["O", 0.8439, 0.205, 0.1307], ["Al", 0.6055, 0.6375, 0.3502], ["La", 0.2025, 0.1942, 0.2559], ["O", 0.3963, 0.4583, 0.5263], ["O", 0.5884, 0.6053, 0.0223], ["N", 0.9221, 0.809, 0.7811], ["O", 0.119, 0.288, 0.5988], ["O", 0.2688, 0.0843, 0.6327], ["N", 0.515, 0.6573, 0.6563], ["N", 0.0945, 0.427, 0.8948], ["La", 0.3138, 0.9592, 0.9036], ["La", 0.0957, 0.7081, 0.6645], ["O", 0.7898, 0.3489, 0.3674], ["Al", 0.2132, 0.5233, 0.8616], ["Al", 0.1619, 0.3075, 0.9742], ["Al", 0.5193, 0.1993, 0.1121], ["N", 0.8913, 0.227, 0.5772], ["O", 0.2872, 0.5517, 0.9945], ["O", 0.7508, 0.9139, 0.4968], ["La", 0.5769, 0.3721, 0.4162], ["O", 0.4472, 0.1089, 0.9844], ["O", 0.0921, 0.8719, 0.5547], ["Al", 0.576, 0.7679, 0.9881], ["Al", 0.5701, 0.7607, 0.7568], ["Al", 0.9373, 0.4483, 0.8783], ["Al", 0.8022, 0.1391, 0.6714], ["O", 0.0667, 0.0044, 0.3641], ["N", 0.658, 0.0783, 0.6577], ["O", 0.1782, 0.6787, 0.8506], ["La", 0.7214, 0.5474, 0.6417], ["O", 0.0774, 0.6883, 0.0872], ["N", 0.4693, 0.1807, 0.4997], ["N", 0.4693, 0.9068, 0.5702], ["O", 0.8939, 0.4377, 0.7365], ["O", 0.2301, 0.3678, 0.3703], ["O", 0.8652, 0.5882, 0.3602], ["N", 0.0135, 0.472, 0.5281], ["Al", 0.7042, 0.5557, 0.9264], ["Al", 0.7441, 0.1313, 0.2203], ["Al", 0.0232, 0.0615, 0.0067], ["Al", 0.4272, 0.2515, 0.9181], ["N", 0.5002, 0.2411, 0.7762], ["O", 0.1897, 0.8126, 0.2829], ["O", 0.403, 0.1512, 0.2116], ["O", 0.457, 0.7026, 0.3913], ["N", 0.7674, 0.9626, 0.2066], ["N", 0.7375, 0.8344, 0.9945], ["O", 0.8483, 0.7153, 0.155], ["Al", 0.6948, 0.9197, 0.3556], ["Al", 0.7973, 0.1956, 0.9686], ["O", 0.9398, 0.8351, 0.3418], ["O", 0.0345, 0.2487, 0.3799], ["Al", 0.9689, 0.3572, 0.6289], ["Al", 0.3799, 0.0381, 0.532], ["Al", 0.8379, 0.8457, 0.6384], ["Al", 0.7015, 0.8078, 0.158], ["La", 0.2798, 0.5701, 0.3845], ["La", 0.3081, 0.2897, 0.6661], ["O", 0.3979, 0.5248, 0.2013], ["O", 0.755, 0.2085, 0.8138]]}, "run_times": ["r²SCAN and HSE06 on the channel's crystal in our DFT code (8 atoms): 28 s on 16 vCPUs (AMD EPYC).", "melt and quench of the insulator on the channel with PET-MAD, 10 runs (269 atoms): 971 to 1,706 s each on 16 vCPUs (AMD EPYC).", "r²SCAN relaxation of the stack in our DFT code, 10 runs (269 atoms): 377 to 1,032 s each on 16 vCPUs (AMD EPYC, Intel Xeon).", "melt, quench and vibrations of the glass with PET-MAD, on its energy's gradient, 6 runs (115 atoms): 3,341 to 3,827 s each on 4 vCPUs (AMD EPYC).", "r²SCAN relaxation of the glass in our DFT code, 6 runs (115 atoms): 119 to 414 s each on 16 vCPUs (Intel Xeon).", "levels of the glass in our DFT code, once with HSE06 and twice with dielectric-dependent PBE0, 6 runs (115 atoms): 262 to 504 s each on 16 vCPUs (AMD EPYC, Intel Xeon)."]}